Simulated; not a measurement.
{"formula": "AuInSb", "space_group": "P3m1", "property": "relaxed structure and formation energy", "method": {"name": "r²SCAN+rVV10", "program": "dft"}, "notes": ["A learned potential took the relaxation's first steps, and DFT finished it. No distortion of lower symmetry was looked for, except any that an order of spins or orbitals brings, so the crystal may be unstable against one.", "The values with spin–orbit coupling rest on a further run, with no atom moved. All the others leave it out.", "The hull is built from a list of measured and predicted phases of these elements, in the same method. Most of those were relaxed by a learned potential and then loosely by DFT, which in a few left the potential's cell as it was.", "In our tests the cohesive energies of 22 transition metals missed by 0.4 eV per atom on average, and a compound carries its elements' errors in proportion.", "The states at the Fermi level are averaged over about 0.1 eV.", "The formation energy is relative to fcc Au, fcc In and rhombohedral Sb."], "structure": {"cell": {"a": 4.078, "c": 5.049}, "sites": [["Au", "1a", 0, 0, 0], ["In", "1b", "1/3", "2/3", 0.3013], ["Sb", "1c", "2/3", "1/3", 0.7083]], "relaxed_in": "r²SCAN+rVV10", "before_relaxation": {"source": "a calculated one from the Alexandria database", "space_group": "P3m1", "cell": {"a": 4.353, "c": 4.708}, "sites": [["Au", "1a", 0, 0, 0], ["In", "1b", "1/3", "2/3", 0.3026], ["Sb", "1c", "2/3", "1/3", 0.7435]]}}, "values": {"formation_energy_eV_per_atom": -0.077, "energy_above_hull_meV_per_atom": 104, "cohesive_energy_eV_per_atom": 3.16, "band_gap_eV": 0.0, "states_at_fermi_level_per_eV_per_atom": 0.5, "unenhanced_sommerfeld_coefficient_mJ_per_K2_per_mol_of_atoms": 1.18, "density_g_per_cm3": 9.9, "volume_Å3_per_atom": 24.24, "magnetic_order": "none", "formation_energy_with_spin_orbit_eV_per_atom": -0.085, "band_gap_with_spin_orbit_eV": 0.0, "states_at_fermi_level_with_spin_orbit_per_eV_per_atom": 0.5, "dimensions_of_bonding": 3, "is_polar": true, "nearest_neighbours_Å": {"Au–Sb": 2.78, "Au–In": 2.8}, "neighbours": {"Au": "3 Sb at 2.78 Å and 3 In at 2.80 Å", "In": "3 Au at 2.80 Å and 3 Sb at 3.12 Å", "Sb": "3 Au at 2.78 Å and 3 In at 3.12 Å"}, "lowest_mixture_of_other_formulas": [{"formula": "AuIn", "space_group": "Cmcm", "share_of_atoms": 0.444, "formation_energy_eV_per_atom": -0.265, "structure_is_from": "OQMD"}, {"formula": "AuSb2", "space_group": "Pa-3", "share_of_atoms": 0.333, "formation_energy_eV_per_atom": -0.055, "structure_is_from": "the Materials Project"}, {"formula": "InSb", "space_group": "F-43m", "share_of_atoms": 0.222, "formation_energy_eV_per_atom": -0.201, "structure_is_from": "the Materials Project"}], "energy_above_that_mixture_meV_per_atom": 104}, "notes_on_the_results": {"notes": ["Another structure of this formula, one built by analogy with a form of AuTlSb, in space group Pna2_1, lies 65 meV per atom below the crystal. That structure has a formation energy of −0.142 eV per atom and 25.0 Å³ per atom, and is listed with 24 atoms in its primitive cell. On its own mesh of k-points, that structure's gap is zero in r²SCAN+rVV10.", "No lower state came from starting with parallel or opposed spins."], "on_the_method": {"known_error": "On compounds with a large volume per atom in our tests, it missed measured formation enthalpies by 0.06 eV per atom and volumes by 1.7% on average. Its competing phases and elements may have used any of our builds. Put on one zero, their energies agreed within 0.13 meV per atom in nine of ten, but about one magnetic run in fifty ended in another state."}}, "run_times": {"relaxation_and_ground_state": ["The learned potential PET-MAD, first guess at the structure, which DFT may not use (3 atoms): 10 s on 4 vCPUs (AMD EPYC).", "r²SCAN+rVV10 single point, 8 runs: from 8 s (3 atoms, 486 k-points, light settings) to 25 s (6 atoms, 243 k-points, spin-polarised, light settings) on 4 vCPUs (Intel Xeon), summing to 1.9 min.", "r²SCAN+rVV10 single point, 2 runs (6 atoms, 288 k-points, spin-polarised, light settings): 14 s each on 16 vCPUs (Intel Xeon).", "r²SCAN+rVV10 relaxation (3 atoms, 486 k-points, 10 steps): 29 s on 4 vCPUs (Intel Xeon).", "r²SCAN+rVV10 relaxation (3 atoms, 3,584 k-points, 7 steps): 26 s on 16 vCPUs (Intel Xeon).", "r²SCAN+rVV10 single point with band energies (3 atoms, 800 k-points, bands at 359 k-points): 28 s on 4 vCPUs (Intel Xeon).", "r²SCAN+rVV10 single point with density of states (3 atoms, 2,304 k-points): 42 s on 4 vCPUs (Intel Xeon).", "r²SCAN+rVV10+SOC single point with density of states (3 atoms, 2,304 k-points): 25 s on 16 vCPUs (Intel Xeon).", "Together these used 36 vCPU-minutes."]}}